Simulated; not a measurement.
{"formula": "LaRuF6", "space_group": "Fm-3m", "property": "magnetic ground state among collinear orders", "method": {"name": "r²SCAN", "program": "dft", "known_error": "On insulators without a U in our tests, it told rightly whether a magnet has a net moment or is an antiferromagnet in 124 of 135, missed measured ordered moments by 0.4 μB on average, and gave an order to 9 of 22 that really have none. Its competing phases and elements may have used any of our builds. Put on one zero, their energies agreed within 0.13 meV per atom in nine of ten, but about one magnetic run in fifty ended in another state."}, "notes": ["The moments are spins alone, and a site's is that within a sphere whose radius is about 0.4 of its atom's shortest bond. That holds only a third to three quarters of a 4d or 5d ion's spin."], "caution": "Some of these results are doubtful; see the notes after them.", "values": {"magnetic_order": "antiferromagnetic", "kind_of_order_is_decided_in_this_method": true, "net_moment_μB_per_formula_unit": 0.0, "site_moments_μB": {"Ru": [0.64, -0.64]}, "list_of_orders_from_another_structure_or_filling": [{"order": "the ground state's order (spins opposed in 2/3 of the Ru–Ru pairs at 6.11 Å)", "energy_meV_per_magnetic_atom": -1.4}, {"order": "spins opposed in half of the Ru–Ru pairs at 6.11 Å", "energy_meV_per_magnetic_atom": -0.8}, {"order": "parallel spins", "energy_meV_per_magnetic_atom": 0}]}, "structure": {"cell": {"a": 8.636}, "sites": [["La", "4a", 0, 0, 0], ["Ru", "4b", 0.5, 0.5, 0.5], ["F", "24e", 0.2693, 0, 0]], "relaxed_in": "r²SCAN", "starting_structure": "a calculated one from the Alexandria database"}, "ground_state": {"method": "r²SCAN", "program": "dft", "energy_above_hull_meV_per_atom": 116}, "notes_on_the_results": {"notes": ["By their coarse meshes of k-points, the list's energies can be several meV off.", "The runs in the list of orders had another structure, spin state or filling of the orbitals than the ground state, so their energies don't measure the coupling of its spins.", "Spins are opposed in 2/3 of the Ru–Ru pairs at 6.11 Å and in none at 8.64 Å. The spins form alternating (100) layers, 4.3 Å apart. With its spins parallel, the net moment is 1.00 μB per formula unit, which counts the spin outside the spheres too.", "This is the lowest state found from 12 collinear starts. The list's distances and energies, per Ru, are from rougher runs with fewer k-points, on one structure close to the final one. With the two compared states relaxed and with the full k-points, this state lies 1.4 meV per Ru below parallel spins.", "Parallel spins gain 233 meV per Ru on leaving the crystal's symmetry, under which the electrons share a degenerate level's orbitals equally. That comes from filling some of those orbitals rather than others, together with the distortion, and mostly from the filling if the atoms hardly move. The comparison of the orders allows for it.", "A distortion to a lower symmetry shifts atoms by up to 0.03 Å, which is averaged out in the structure that is given. Before that averaging, Ru has 6 F (4 at 1.97 and 2 at 2.03 Å).", "Without a U, the gap in r²SCAN of a compound with moments on an open d shell can be several times too narrow.", "The ground state leaves out spin–orbit coupling, which is strong on Ru, and can change or remove the moments, and with them the order and any gap."]}}